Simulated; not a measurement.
{"formula": "BiI", "space_group": "C2/m", "property": "orbital make-up of the electronic states", "method": {"name": "r²SCAN+rVV10, with Löwdin's projections of the states", "program": "our DFT code", "known_error": "In our tests on 61 crystals, our DFT code and VASP agreed within 0.05 eV on a centre and 1 point on a share nine times in ten, but another choice of orbitals often changes a share by 10 to 60% of itself, and typically moves a centre by 0.1 eV, or by 0.3 for an early metal's d and 0.7 for a metal's p."}, "notes": ["Our DFT code projects the states on free atoms' orbitals, made orthogonal by Löwdin's method, and our own script averages over energy, so counts and shares are approximate.", "A shell's centre is the mean energy of the middle 80% of its filled states, over all its element's atoms, and its marks are the means around their 10% and 90% points. Its count includes its share of the bonds, so a formally empty shell has one too.", "Energies are from the valence-band top, and states are counted down to −17 eV. A shell may have gaps between its marks, so its centre is a mean and needn't be a level. Weight in a distant band can pull a mark far out, and the centre too.", "The shares of the highest filled and the lowest empty state are means over any states that are degenerate with them. Those within 0.3 eV can differ, since a flatter band nearby can outweigh that state.", "The rest of the states lies in shells that aren't named, such as most elements' outer s, or in no orbital, as between the atoms.", "These states are calculated without spin–orbit coupling, which would split Bi 6p and I 5p, and could mix or swap the make-up of the band edges.", "The remaining notes are on the crystal's structure and ground state.", "Without spin–orbit coupling, the gap in r²SCAN+rVV10 of a compound of Pb, Bi or Po can be far wider than the real one, as it is in PbTe and Bi₂Te₃.", "With spin–orbit coupling a gap in r²SCAN+rVV10 is usually too narrow, so it needn't be nearer the real one than the gap without."], "values": {"filled_shells": {"Bi 6s": {"electrons_per_atom": 1.9, "centre_eV": -10.39, "lower_mark_eV": -12.5, "upper_mark_eV": -5.8}, "Bi 6p": {"electrons_per_atom": 2.8, "centre_eV": null, "lower_mark_eV": null, "upper_mark_eV": -0.6}, "I 5p": {"electrons_per_atom": 5.2, "centre_eV": -2.63, "lower_mark_eV": -4.3, "upper_mark_eV": -1.3}}, "shares_within_0.3_eV_of_the_valence_band_top_percent": {"Bi 6p": 67, "I 5p": 24, "Bi 6s": 6, "the rest": 2}, "shares_within_0.3_eV_of_the_conduction_band_bottom_percent": {"Bi 6p": 71, "I 5p": 15, "Bi 6s": 3, "the rest": 10}, "shares_of_the_highest_filled_state_percent": {"Bi 6p": 70, "I 5p": 18, "Bi 6s": 10, "the rest": 2}, "shares_of_the_lowest_empty_state_percent": {"Bi 6p": 74, "I 5p": 11, "Bi 6s": 4, "the rest": 11}}, "structure": {"cell": {"a": 14.649, "b": 4.369, "c": 20.163, "beta": 93.28}, "sites": [["Bi", "4i", -0.0003, 0, 0.1047], ["Bi", "4i", 0.0516, 0, 0.2538], ["Bi", "4i", 0.2595, 0, 0.6054], ["Bi", "4i", 0.3067, 0, 0.7551], ["I", "4i", 0.1047, 0, 0.4392], ["I", "4i", 0.3627, 0, 0.147], ["I", "4i", 0.3645, 0, 0.9405], ["I", "4i", 0.3835, 0, 0.3663]], "relaxed_in": "r²SCAN+rVV10", "starting_structure": "a measured one from the Crystallography Open Database"}, "ground_state": {"method": "r²SCAN+rVV10", "program": "our DFT code", "energy_above_hull_meV_per_atom": 13, "magnetic_order": "none"}, "notes_on_the_results": {"notes": ["Part of Bi 6p lies far down, among the s bands, which pull its lower mark down to −7.4 eV, and can pull its centre too, which comes out at −2.42 eV, so neither is given as a value."]}, "run_times": {"this_property": ["Our DFT code, r²SCAN+rVV10 single point with density of states (16 atoms, 147 k-points, 507-point k-mesh for the density of states): 1.8 min on 16 vCPUs (AMD EPYC)."]}}